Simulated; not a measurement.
{"formula": "Nd2Mo4O15", "space_group": "P-1", "property": "electric field gradients and quadrupole couplings", "method": {"name": "r²SCAN", "program": "our DFT code", "known_error": "In our tests on 74 crystals, 83 quadrupole couplings of various elements lay typically 10% from the measured ones, and within 25% four times in five, though small ones can be far off."}, "notes": ["The gradients are for atoms at rest. Vzz is the tensor's principal value of largest size. A coupling is the size of eQVzz/h, for the isotope's tabulated quadrupole moment Q (Stone, IAEA, INDC(NDS)-0833, 2021). A site's number counts its element's sites in the structure's order.", "Any hyperfine field from the 4f moments of Nd is left out.", "The remaining notes are on the crystal's structure and ground state.", "Nd is calculated as trivalent, with its 4f electrons held in the core, so their moment and levels are left out. Its PAW file is pslibrary's, regenerated with an added f projector that was set by agreement with VASP.", "The gap in r²SCAN is usually too narrow, but the 4f levels that are left out, above all Pr's and Tb's, can really lie inside a wide gap, and make the real one narrower still."], "caution": "Some of these results are doubtful; see the notes after them.", "structure": {"cell": {"a": 9.526, "b": 11.062, "c": 11.606, "alpha": 104.23, "beta": 109.79, "gamma": 108.84}, "sites": [["Nd", "2i", 0.2178, 0.5574, 0.5916], ["Nd", "2i", 0.2328, 0.7212, 0.174], ["Nd", "2i", 0.3332, 0.1581, 0.7989], ["Mo", "2i", 0.0667, 0.3673, 0.2043], ["Mo", "2i", 0.0846, 0.81, 0.4466], ["Mo", "2i", 0.091, 0.0341, 0.1815], ["Mo", "2i", 0.2675, 0.4811, 0.922], ["Mo", "2i", 0.4152, 0.2756, 0.5184], ["Mo", "2i", 0.4688, 0.0657, 0.1312], ["O", "1a", 0, 0, 0], ["O", "2i", 0.0306, 0.4322, 0.3418], ["O", "2i", 0.0347, 0.6598, 0.487], ["O", "2i", 0.0585, 0.4232, 0.8922], ["O", "2i", 0.0872, 1.0016, 0.7994], ["O", "2i", 0.1013, 0.2004, 0.6671], ["O", "2i", 0.1112, 0.8826, 0.1675], ["O", "2i", 0.117, 0.7114, 0.9458], ["O", "2i", 0.1467, 0.2442, 0.2242], ["O", "2i", 0.1858, 0.9621, 0.5917], ["O", "2i", 0.2173, 0.5072, 0.2014], ["O", "2i", 0.2234, 0.8074, 0.3786], ["O", "2i", 0.2481, 0.12, 0.3795], ["O", "2i", 0.2883, 0.5131, 0.7861], ["O", "2i", 0.3259, 0.1134, 0.1678], ["O", "2i", 0.3342, 0.3552, 0.9489], ["O", "2i", 0.3398, 0.789, 0.7586], ["O", "2i", 0.3429, 0.4006, 0.5487], ["O", "2i", 0.3855, 0.6419, 0.0666], ["O", "2i", 0.4037, 0.0513, 0.9592], ["O", "2i", 0.4189, 0.6648, 0.5196], ["O", "2i", 0.4491, 0.9249, 0.1881], ["O", "2i", 0.474, 0.232, 0.6593]], "relaxed_in": "r²SCAN", "starting_structure": "a measured one from the Crystallography Open Database"}, "values": {"sites": {"Nd1": {"Vzz_1e21_V_per_m2": null}, "Nd2": {"Vzz_1e21_V_per_m2": null}, "Nd3": {"Vzz_1e21_V_per_m2": null}, "Mo1": {"Vzz_1e21_V_per_m2": -1.97, "asymmetry": 0.8, "isotope": "95Mo", "quadrupole_coupling_size_MHz": 1.05, "highest_NQR_line_MHz": 0.286}, "Mo2": {"Vzz_1e21_V_per_m2": 3.46, "asymmetry": 0.14, "isotope": "95Mo", "quadrupole_coupling_size_MHz": 1.84, "highest_NQR_line_MHz": 0.55}, "Mo3": {"Vzz_1e21_V_per_m2": -7.01, "asymmetry": 0.44, "isotope": "95Mo", "quadrupole_coupling_size_MHz": 3.73, "highest_NQR_line_MHz": 1.08}, "Mo4": {"Vzz_1e21_V_per_m2": -3.31, "asymmetry": 0.86, "isotope": "95Mo", "quadrupole_coupling_size_MHz": 1.76, "highest_NQR_line_MHz": 0.477}, "Mo5": {"Vzz_1e21_V_per_m2": 2.69, "asymmetry": 0.78, "isotope": "95Mo", "quadrupole_coupling_size_MHz": 1.43, "highest_NQR_line_MHz": 0.393}, "Mo6": {"Vzz_1e21_V_per_m2": -11.4, "asymmetry": 0.29, "isotope": "95Mo", "quadrupole_coupling_size_MHz": 6.04, "highest_NQR_line_MHz": 1.78}, "O1": {"Vzz_1e21_V_per_m2": 6.02, "asymmetry": 0.24, "Vzz_axis": "at 12° to its shortest bond (to Mo)", "isotope": "17O", "quadrupole_coupling_size_MHz": 3.73, "highest_NQR_line_MHz": 1.11}, "O2": {"Vzz_1e21_V_per_m2": 2.66, "asymmetry": 0.59, "Vzz_axis": "towards a neighbouring Mo", "isotope": "17O", "quadrupole_coupling_size_MHz": 1.65, "highest_NQR_line_MHz": 0.467}, "O3": {"Vzz_1e21_V_per_m2": 3.38, "asymmetry": 0.78, "Vzz_axis": "towards a neighbouring Mo", "isotope": "17O", "quadrupole_coupling_size_MHz": 2.09, "highest_NQR_line_MHz": 0.574}, "O4": {"Vzz_1e21_V_per_m2": 2.37, "asymmetry": 0.96, "Vzz_axis": "towards a neighbouring Mo", "isotope": "17O", "quadrupole_coupling_size_MHz": 1.47, "highest_NQR_line_MHz": 0.39}, "O5": {"Vzz_1e21_V_per_m2": 3.31, "asymmetry": 0.56, "Vzz_axis": "at 87° to its shortest bond (to Mo)", "isotope": "17O", "quadrupole_coupling_size_MHz": 2.05, "highest_NQR_line_MHz": 0.583}, "O6": {"Vzz_1e21_V_per_m2": 2.42, "asymmetry": 0.66, "Vzz_axis": "towards a neighbouring Mo", "isotope": "17O", "quadrupole_coupling_size_MHz": 1.5, "highest_NQR_line_MHz": 0.419}, "O7": {"Vzz_1e21_V_per_m2": 3.24, "asymmetry": 0.53, "Vzz_axis": "at 75° to its shortest bond (to Mo)", "isotope": "17O", "quadrupole_coupling_size_MHz": 2.01, "highest_NQR_line_MHz": 0.574}, "O8": {"Vzz_1e21_V_per_m2": 1.81, "asymmetry": 0.2, "Vzz_axis": "towards a neighbouring Mo", "isotope": "17O", "quadrupole_coupling_size_MHz": 1.12, "highest_NQR_line_MHz": 0.333}, "O9": {"Vzz_1e21_V_per_m2": 4.64, "asymmetry": 0.07, "Vzz_axis": "towards a neighbouring Mo", "isotope": "17O", "quadrupole_coupling_size_MHz": 2.87, "highest_NQR_line_MHz": 0.861}, "O10": {"Vzz_1e21_V_per_m2": 2.5, "asymmetry": 0.55, "Vzz_axis": "towards a neighbouring Mo", "isotope": "17O", "quadrupole_coupling_size_MHz": 1.55, "highest_NQR_line_MHz": 0.442}, "O11": {"Vzz_1e21_V_per_m2": 2.04, "asymmetry": 0.3, "Vzz_axis": "towards a neighbouring Mo", "isotope": "17O", "quadrupole_coupling_size_MHz": 1.26, "highest_NQR_line_MHz": 0.373}, "O12": {"Vzz_1e21_V_per_m2": 2.38, "asymmetry": 0.46, "Vzz_axis": "towards a neighbouring Mo", "isotope": "17O", "quadrupole_coupling_size_MHz": 1.48, "highest_NQR_line_MHz": 0.427}, "O13": {"Vzz_1e21_V_per_m2": 5.03, "asymmetry": 0.32, "Vzz_axis": "at 21° to its shortest bond (to Mo)", "isotope": "17O", "quadrupole_coupling_size_MHz": 3.12, "highest_NQR_line_MHz": 0.917}, "O14": {"Vzz_1e21_V_per_m2": 2.63, "asymmetry": 0.25, "Vzz_axis": "towards a neighbouring Mo", "isotope": "17O", "quadrupole_coupling_size_MHz": 1.63, "highest_NQR_line_MHz": 0.482}, "O15": {"Vzz_1e21_V_per_m2": 2.02, "asymmetry": 0.24, "Vzz_axis": "at 24° to its shortest bond (to Mo)", "isotope": "17O", "quadrupole_coupling_size_MHz": 1.25, "highest_NQR_line_MHz": 0.371}, "O16": {"Vzz_1e21_V_per_m2": 2.14, "asymmetry": 0.36, "Vzz_axis": "towards a neighbouring Mo", "isotope": "17O", "quadrupole_coupling_size_MHz": 1.32, "highest_NQR_line_MHz": 0.388}, "O17": {"Vzz_1e21_V_per_m2": 2.55, "asymmetry": 0.46, "Vzz_axis": "towards a neighbouring Mo", "isotope": "17O", "quadrupole_coupling_size_MHz": 1.58, "highest_NQR_line_MHz": 0.456}, "O18": {"Vzz_1e21_V_per_m2": 2.28, "asymmetry": 0.95, "Vzz_axis": "towards a neighbouring Mo", "isotope": "17O", "quadrupole_coupling_size_MHz": 1.41, "highest_NQR_line_MHz": 0.376}, "O19": {"Vzz_1e21_V_per_m2": 3.47, "asymmetry": 0.4, "Vzz_axis": "towards a neighbouring Mo", "isotope": "17O", "quadrupole_coupling_size_MHz": 2.15, "highest_NQR_line_MHz": 0.626}, "O20": {"Vzz_1e21_V_per_m2": 3.39, "asymmetry": 0.44, "Vzz_axis": "towards a neighbouring Mo", "isotope": "17O", "quadrupole_coupling_size_MHz": 2.1, "highest_NQR_line_MHz": 0.608}, "O21": {"Vzz_1e21_V_per_m2": 2.52, "asymmetry": 0.82, "Vzz_axis": "towards a neighbouring Mo", "isotope": "17O", "quadrupole_coupling_size_MHz": 1.56, "highest_NQR_line_MHz": 0.424}, "O22": {"Vzz_1e21_V_per_m2": 3.68, "asymmetry": 0.7, "Vzz_axis": "towards a neighbouring Mo", "isotope": "17O", "quadrupole_coupling_size_MHz": 2.28, "highest_NQR_line_MHz": 0.634}, "O23": {"Vzz_1e21_V_per_m2": 2.89, "asymmetry": 0.5, "Vzz_axis": "towards a neighbouring Mo", "isotope": "17O", "quadrupole_coupling_size_MHz": 1.79, "highest_NQR_line_MHz": 0.513}}}, "ground_state": {"method": "r²SCAN", "program": "our DFT code", "energy_above_hull_meV_per_atom": 0, "magnetic_order_without_4f_moments": "none"}, "notes_on_the_results": {"notes": ["In 10²¹ V/m², Vzz comes out as +8.98 (asymmetry 0.32) at Nd1, +12.4 (asymmetry 0.46) at Nd2 and +9.28 (asymmetry 0.52) at Nd3. That isn't given as a value, since the 4f electrons are frozen as a round shell, which leaves out their own gradient.", "By Löwdin's projections, O1's p orbital along the axis of Vzz holds 1.51 electrons, and the two across it 1.66 each on average; O13's p orbital along the axis of Vzz holds 1.53 electrons, and the two across it 1.66 each on average; O9's p orbital along the axis of Vzz holds 1.53 electrons, and the two across it 1.68 each on average. These counts move charge from anions to cations, so they compare only between sites with like neighbours, and to about 0.03 electron. In our tests an imbalance of under 0.2 electron followed the gradient poorly.", "Where the asymmetry is near 1, Vzz's sign and axis say little.", "The remaining notes are on the crystal's structure and ground state.", "Another structure of this formula, a measured one (COD 2228589) in space group P-1 too but with its atoms arranged differently, lies 11 meV per atom above the crystal."]}, "run_times": {"this_property": ["Our DFT code, r²SCAN single point with electric field gradients (63 atoms, 45 k-points): 62 s on 16 vCPUs (AMD EPYC).", "Our DFT code, r²SCAN single point (63 atoms, 45 k-points): 65 s on 16 vCPUs (AMD EPYC).", "Together these used 34 vCPU-minutes."]}}